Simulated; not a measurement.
{"formula": "Na3VOS3", "space_group": "Cmc2_1", "property": "effective masses", "method": {"name": "r²SCAN without spin–orbit coupling or phonons, as the bare bands' conductivity masses, averaged over each edge's carriers at 300 K", "program": "The DFT code and BoltzTraP2 26.3.1"}, "notes": ["A carrier's mass is the harmonic mean over directions.", "The distance to the next band is the least at one k-point, among the states within 0.1 eV of the edge.", "A density-of-states mass gives the effective density of states at 300 K, and can lie under the conductivity mass where a band isn't parabolic.", "Coordinates of k are in the reciprocal axes of the conventional cell.", "The remaining notes are on the crystal's structure and ground state.", "In our tests on thirteen oxides of pentavalent V, the gap in r²SCAN was from 13% narrower than the measured one to 30% wider, and more often wider."], "caution": "Some of these results are doubtful; see the notes after them.", "structure": {"cell": {"a": 9.652, "b": 11.871, "c": 5.87}, "sites": [["Na", "4a", 0, 0.1186, 0], ["Na", "8b", 0.2065, 0.3794, 0.02], ["V", "4a", 0, 0.2965, 0.419], ["O", "4a", 0, 0.3014, 0.1374], ["S", "4a", 0, 0.1187, 0.5158], ["S", "8b", 0.1895, 0.376, 0.5344]], "relaxed_in": "r²SCAN", "starting_structure": "a measured one from the Crystallography Open Database"}, "values": {"electron_mass_mₑ": 5.6, "electron_masses_by_direction_mₑ": {"along a": 3.5, "along b": 5.7, "along c": 14}, "electron_density_of_states_mass_mₑ": 7.9, "effective_density_of_conduction_states_at_300_K_per_cm3": 5.6e+20, "conduction_bottom_at": "zone-boundary point k = (0.5, 0.5, 0)", "distance_to_the_next_conduction_band_eV": 0.0, "hole_mass_mₑ": 4.6, "hole_masses_by_direction_mₑ": {"along a": 3.2, "along b": 5.1, "along c": 6.6}, "hole_density_of_states_mass_mₑ": 3.7, "effective_density_of_valence_states_at_300_K_per_cm3": 1.8e+20, "valence_top_at": "Γ", "distance_to_the_next_valence_band_eV": 0.07}, "ground_state": {"method": "r²SCAN", "program": "dft", "energy_above_hull_meV_per_atom": 0, "magnetic_order": "none"}, "notes_on_the_results": {"on_the_method": {"known_error": "We have no test on bands as narrow as its electrons' and holes', whose masses depend strongly on the functional, and whose real carriers often hop as small polarons."}}, "run_times": {"this_property": ["r²SCAN single point with band energies, 4 runs (16 atoms, 32 k-points): from 9 s (bands at 39 k-points) to 30 s (bands at 320 k-points) on 16 vCPUs (AMD EPYC), summing to 87 s.", "r²SCAN single point with band energies (16 atoms, 32 k-points, bands at 14 k-points): 17 s on 4 vCPUs (AMD EPYC).", "BoltzTraP2, band interpolation and Boltzmann transport (16 atoms, 10 bands, 247 irreducible k-points): 7 s on 4 vCPUs (AMD EPYC).", "Together these used 25 vCPU-minutes."]}}